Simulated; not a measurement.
{"formula": "NTe2O7", "space_group": "Pnma", "property": "magnetic ground state among collinear orders", "method": {"name": "r²SCAN+rVV10", "program": "dft", "known_error": "On oxides and halides that come out as metals without a U in our tests, it told rightly whether a magnet has a net moment or is an antiferromagnet in 25 of 44, and gave moments to 32 of 38 that have no magnetic order. Its competing phases and elements may have used any of our builds. Put on one zero, their energies agreed within 0.13 meV per atom in nine of ten, but about one magnetic run in fifty ended in another state."}, "notes": ["The moments are spins alone, and a site's is that within a sphere whose radius is about 0.4 of its atom's shortest bond.", "A label such as O1 counts that element's sites, in the structure's order.", "The values with spin–orbit coupling rest on a further run, with no atom moved and the spins started along c. All the others leave it out.", "Without a U, r²SCAN+rVV10 can turn an insulating oxide or halide with moments into a metal.", "r²SCAN+rVV10 can give a metal moments that are too large, or that the real one lacks, and can choose the wrong order."], "caution": "Some of these results are doubtful; see the notes after them.", "structure": {"cell": {"a": 15.176, "b": 8.7, "c": 4.366}, "sites": [["N", "4c", 0.0584, 0.25, 0.2206], ["Te", "8d", 0.1698, 0.5732, -0.0591], ["O", "4c", 0.1027, 0.25, -0.0234], ["O", "4c", 0.2572, 0.25, 0.3405], ["O", "4c", 0.4031, 0.25, 0.5935], ["O", "8d", 0.0373, 0.1256, 0.3353], ["O", "8d", 0.212, 0.5424, 0.346]], "relaxed_in": "r²SCAN+rVV10", "starting_structure": "a calculated one from the Materials Project"}, "values": {"magnetic_order": "ferromagnetic", "kind_of_order_is_decided_in_this_method": false, "net_moment_μB_per_formula_unit": 1.0, "magnetisation_T": 0.081, "site_moments_μB": {"O1": 0.17, "O3": 0.14, "O4": 0.09, "O5": 0.08}, "spin_polarisation_at_fermi_level_percent": -88, "whole_band_gap_of_the_insulating_spin_eV": 3.68, "with_spin_orbit": {"sizes_of_spin_moments_μB": {"O": {"from": 0.01, "to": 0.17}}, "net_spin_moment_μB_per_formula_unit": 1.0}, "without_it_on_the_same_k_points": {"sizes_of_spin_moments_μB": {"O": {"from": 0.01, "to": 0.17}}, "net_spin_moment_μB_per_formula_unit": 1.0}, "list_of_orders": [{"order": "parallel spins", "energy_meV_per_magnetic_atom": 0}, {"order": "spins opposed in none of the O1–O1 pairs at 4.37 Å, all at 5.36 Å and none at 6.61 Å", "energy_meV_per_magnetic_atom": 0.4}, {"order": "spins opposed in none of the O1–O1 pairs at 4.37 Å, none at 5.36 Å and all at 6.61 Å", "energy_meV_per_magnetic_atom": 2.1}, {"order": "spins opposed in none of the O1–O1 pairs at 4.37 Å, all at 5.36 Å and all at 6.61 Å", "energy_meV_per_magnetic_atom": 2.3}, {"order": "spins opposed in all of the O1–O1 pairs at 4.37 Å, all at 5.36 Å and half at 6.61 Å", "energy_meV_per_magnetic_atom": 3.8}]}, "ground_state": {"method": "r²SCAN+rVV10", "program": "dft", "energy_above_hull_meV_per_atom": 185}, "notes_on_the_results": {"notes": ["By their coarse meshes of k-points, the list's energies can be several meV off.", "The polarisation is averaged over about 0.1 eV, and is negative since it favours the minority spin.", "The crystal's relaxation moved far from the starting structure.", "The magnetic order is undecided, since the lowest states are too close to rank with confidence. One of them has opposed spins and no net moment, and the values are for another.", "This is the lowest state found from nine collinear starts. The list's distances and energies, per magnetic atom, are from rougher runs with fewer k-points, on the structure relaxed from parallel spins. With the two compared states relaxed and with the full k-points, the best other state lies 0.4 meV per magnetic atom higher. The list leaves out further states, from +2.6 up. The atoms that count as magnetic here are 4/7 of the O.", "It is a half-metal, with its gap in the majority spin. The polarisation's average reaches an edge of that gap, so the polarisation isn't a half-metal's 100% in the other spin, and the crystal may only be near one."]}}